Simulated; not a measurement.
{"formula": "FeB4O7", "space_group": "P2_1/m", "property": "refractive index and optical absorption", "method": {"name": "r²SCAN+U by independent particles, moved to HSE06's gap, without excitons, local fields, phonons or spin–orbit coupling", "program": "dft", "known_error": "We have no test on magnets, and in our tests on 54 other crystals with direct gaps over 1.2 eV, it missed the refractive index measured below the gap by 3% on average."}, "notes": ["In a magnet one shift for all transitions is crude, and those within an ion's own shell, which colour many such crystals, are missing.", "The onsets share the error of HSE06's gap. In our tests on 44 magnetic insulators of 3d metals, HSE06 missed the measured gap, mostly an edge of absorption, by 0.7 eV on average, and was usually too wide.", "The remaining notes are on the crystal's structure and ground state.", "In our tests on oxides, the gap in r²SCAN with a U missed measured ones by 0.5 eV on average, and was about as often too wide as too narrow.", "r²SCAN+U can choose the wrong magnetic order, or give one to a crystal that really has none.", "With a U, an order of the d orbitals can distort a crystal far more than it really does."], "caution": "Some of these results are doubtful; see the notes after them.", "structure": {"cell": {"a": 6.322, "b": 5.188, "c": 6.362, "beta": 117.66}, "sites": [["Fe", "2e", 0.2276, 0.25, 0.2258], ["B", "2e", 0.6847, 0.25, 0.9213], ["B", "2e", 0.9188, 0.25, 0.6816], ["B", "4f", 0.296, 0.5002, 0.7056], ["O", "2e", 0.1922, 0.25, 0.756], ["O", "2e", 0.7569, 0.25, 0.1924], ["O", "2e", 0.913, 0.25, 0.9104], ["O", "4f", 0.1912, 0.5228, 0.452], ["O", "4f", 0.4488, 0.5233, 0.1874]], "relaxed_in": "r²SCAN+U (U = 2.5 eV on Fe)", "starting_structure": "a calculated one from the Materials Project"}, "values": {"refractive_index_at_long_wavelengths": 1.75, "electronic_permittivity": 3.05, "refractive_index_at_589_nm": 1.76, "refractive_index_at_589_nm_by_polarisation": {"at 10° from c": 1.75, "nearly perpendicular to the bc plane": 1.76, "along b": 1.78}, "birefringence_at_long_wavelengths": 0.031, "birefringence_at_589_nm": 0.032, "abbe_number": 81, "onset_of_direct_absorption_at_1_per_μm_eV": 4.47, "onset_above_band_gap_eV": 0.46, "onset_of_direct_absorption_at_10_per_μm_eV": 7.3, "direct_absorption_at_589_nm_per_μm": 0, "efficiency_of_an_ideal_solar_cell_0.5_μm_thick_by_direct_absorption_percent": 0.0}, "ground_state": {"method": "r²SCAN+U", "program": "dft", "energy_above_hull_meV_per_atom": 7, "magnetic_order": "antiferromagnetic"}, "notes_on_the_results": {"notes": ["Every transition is moved up by 0.81 eV, which makes the least direct gap 4.02 eV, as in HSE06. That is also its band gap.", "The transition across r²SCAN+U's least direct gap is forbidden or nearly so: its Kane energy 2|p|²/m is under 0.01 eV. No transition at that point up to 3.0 eV higher has a mean Kane energy of 1 eV.", "Direct absorption that is under 1 per μm, but can still matter in a thick piece, begins at the least direct gap of 4.02 eV.", "Some polarisation reaches 1 per μm at 4.04 eV, but from 4.56 to 5.40 eV none does, and only at 5.89 eV do they all. The first polarisation lies nearly perpendicular to the bc plane and the last at 27° from b, 88° apart. In between, the strongest absorption falls back to 0.00 per μm, at 4.82 eV.", "Up to 11 eV, the mean ε₂, smoothed, has a peak of 0.52 at 7.7 eV.", "A weaker band lies below the main absorption, and the onset at 1 per μm may be either's.", "The remaining notes are on the crystal's structure and ground state.", "The crystal's structure is within 0.1 Å of space group Cmcm.", "The crystal's relaxation began in space group Cmcm with 24 atoms in the primitive cell, and didn't keep that symmetry."]}, "run_times": {"this_property": ["HSE06 single point with band energies (48 atoms, 3×3×3 k-mesh, bands at 2 k-points, spin-polarised): 23 min on 16 vCPUs (Intel Xeon).", "r²SCAN+U single point with independent-particle optics, 2 runs (48 atoms, 108 k-points, spin-polarised): 77 s (1 k-point for the optics, 84 empty bands) and 76 min (121 empty bands) on 16 vCPUs (AMD EPYC).", "Together these used 27 vCPU-hours."]}}